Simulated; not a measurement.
{"material": "amorphous SiO₂/largely crystalline HfO₂ with an oxide layer of 75% Ba and 25% Lu", "family": "dipole layers between amorphous silica and largely crystalline hafnia", "design": {"dopant": "Ba", "codopant": "Lu", "share": 25}, "added_cations_1e14_per_cm2": {"Ba": 5.44, "Lu": 1.81}, "method": "Learned potentials made this structure. NEP89 quenched the two films, and PET-MAD relaxed them, and then, with every mass set to 25 u, melted the middle of the stack at 5000 K, held it at 3200 K for 4.5 ps, cooled it to 1400 K in 9 ps and then to 100 K, and relaxed it. r²SCAN at 500 eV (PAW, Γ point, dipole correction) then relaxed it for up to 12 steps, towards 0.12 eV/Å. Atoms tagged 0 stayed where the potentials put them, and those tagged 2 moved as one body. The undoped stacks' and crystalline oxides' values were calculated beforehand in the DFT code, with the same PAW files. A threshold shift is the vacuum step of a blank, which is the same stack with a layer of HfO₂, less this stack's.", "check_against_measurements": "This method missed its check: for six elements, differences between mean shifts were 0.32 V off, where 0.25 was allowed and predicting no change gives 0.44. That supports a large change's direction, and not its size. The other quantities are unchecked. No measured shift was compared for Ba. No measured shift was compared for Lu.", "limits": "There is no silicon channel, gate metal or fixed charge, and the layer was put at the interface by hand. The potentials have no explicit long-range electrostatics. PET-MAD's energies favour large dipoles more than r²SCAN's do, so it probably exaggerates differences between layers. The slab's free faces can set its gap. The melt's height is fixed by an assumed volume for each oxide, which the added thickness mostly repeats.", "note": "This is one small glass. Its step scatters from glass to glass by 0.6 to 1.2 V, depending on the layer, so only the mean of many is a prediction. A state's shares are as the DFT code divides it among the atoms, and another division would give other shares.", "zero_of_the_shifts": "The blank only adds HfO₂ to HfO₂, which should shift nothing, yet its vacuum step lies 0.26 ± 0.05 V from that of the stack with no layer, for an unknown cause. So the zero of these shifts is unsure by about that much, and those from the blank were mostly more negative than the measured ones.", "threshold_shift_of_all_cells_V": {"mean": -1.091, "standard_error": 0.083, "cells": 128, "mean_from_the_stack_with_no_layer": -0.827}, "r2SCAN": {"vacuum_step_hafnia_less_silica_eV": -0.555, "slab_gap_eV": 3.807, "highest_filled_state_shares": {"Si": 0.0, "O": 0.94, "Hf": 0.04, "Ba": 0.02, "Lu": 0.01}, "lowest_empty_state_shares": {"Si": 0.0, "O": 0.45, "Hf": 0.55, "Ba": 0.0, "Lu": 0.0}, "threshold_shift_V": -0.838, "largest_force_left_eV_per_angstrom": 0.863, "dopants": {"Ba": {"effective_coordination_number": 6.25, "oxygen_bond_angstrom": 2.76, "share_of_its_oxygens_on_Si": 0.31, "share_of_its_oxygens_on_Hf": 0.72}, "Lu": {"effective_coordination_number": 4.79, "oxygen_bond_angstrom": 2.177, "share_of_its_oxygens_on_Si": 0.3, "share_of_its_oxygens_on_Hf": 0.7}}, "Si_O_Si_bridges": 45, "oxygens_on_one_Si": 6, "O_O_bonds": 0}, "structure_from_the_learned_potentials": {"cell_angstrom": [10.5, 10.5, 30.0], "elements": "Si O O O O O O O O O Si Si O Si O O O O O Si O O Si Si Si O O Si O O O O O Si Si Si Si O O O Si O Si O O Si O Si O O O O O O O Si Si O O Si O Si Si O O Si O O O O O Si Hf Hf O Hf Hf O O O Hf O Hf O O O O O O O O O O O Hf Hf O O O O O O O O O O O Hf O O O Hf O Hf Hf O Hf O O Hf O Hf Hf O O Hf O O Hf O O Hf Hf O Hf O O O Hf O Hf O O Hf Ba O O O O O Lu Ba O O Ba Lu Ba Ba Ba O O", "tags": "01001000000011111010000110011010001111010101011010101011001001100001111011121212221222222221112211222112122112121211121212221112211121211112122111111111111111111", "positions_angstrom": [[1.001, 0.464, 6.478], [0.732, 9.875, 10.548], [0.733, 9.462, 5.852], [10.414, 1.648, 6.137], [2.949, 8.226, 13.952], [9.079, 9.995, 8.816], [3.467, 5.588, 7.691], [7.79, 6.24, 5.49], [2.524, 7.428, 5.865], [0.857, 7.606, 7.803], [3.625, 1.691, 6.942], [9.263, 5.832, 6.073], [1.508, 10.341, 13.102], [5.987, 9.686, 11.692], [9.442, 2.01, 12.661], [9.939, 4.097, 11.11], [0.005, 6.387, 10.032], [1.061, 4.887, 8.04], [2.078, 9.928, 15.713], [0.24, 6.236, 8.433], [2.949, 3.075, 7.429], [9.174, 3.035, 8.17], [0.988, 7.881, 6.201], [9.815, 5.722, 11.374], [4.516, 4.946, 12.662], [4.939, 6.402, 5.542], [7.831, 2.153, 6.112], [1.978, 10.252, 11.531], [2.847, 8.864, 11.479], [4.55, 7.909, 7.622], [4.798, 2.189, 10.126], [6.599, 3.22, 8.17], [0.977, 0.293, 8.084], [2.572, 4.368, 8.303], [9.486, 2.527, 11.176], [10.483, 0.207, 9.361], [3.698, 7.933, 12.526], [7.322, 9.245, 10.754], [10.41, 6.859, 5.48], [5.931, 5.016, 11.787], [3.802, 6.824, 6.657], [7.97, 2.484, 10.493], [9.294, 2.764, 6.546], [7.653, 4.878, 9.676], [5.089, 1.95, 6.274], [6.907, 5.83, 10.736], [2.698, 3.804, 9.823], [7.906, 3.385, 9.147], [2.56, 1.286, 11.167], [3.947, 0.714, 8.175], [5.256, 8.399, 12.428], [9.305, 6.053, 7.697], [10.332, 1.641, 10.1], [6.349, 5.993, 7.652], [4.736, 4.586, 14.186], [3.396, 2.678, 10.789], [7.565, 9.588, 9.146], [6.233, 4.165, 5.715], [0.233, 8.547, 14.512], [6.339, 5.727, 6.045], [6.504, 0.295, 8.92], [5.024, 0.729, 9.405], [1.686, 9.218, 14.339], [2.498, 0.951, 6.03], [7.126, 8.416, 8.127], [6.422, 2.822, 6.583], [9.533, 4.225, 5.821], [0.028, 6.05, 12.763], [5.958, 6.921, 9.949], [3.666, 3.587, 12.12], [4.841, 10.171, 10.614], [5.906, 7.376, 8.357], [1.633, 0.721, 20.411], [8.783, 3.264, 20.183], [8.564, 6.733, 18.619], [8.819, 7.042, 24.091], [5.592, 8.744, 20.154], [1.816, 8.296, 22.506], [2.333, 7.646, 18.292], [1.819, 0.321, 22.701], [3.568, 9.708, 22.99], [5.318, 8.296, 22.508], [6.847, 7.038, 17.241], [0.071, 5.892, 24.514], [3.568, 3.085, 24.461], [8.818, 5.569, 22.705], [0.068, 8.332, 24.463], [5.317, 3.046, 22.505], [7.064, 3.084, 24.461], [7.068, 8.334, 24.466], [3.57, 0.645, 24.515], [3.139, 9.608, 20.792], [5.953, 5.49, 18.231], [0.331, 7.254, 20.226], [3.569, 4.457, 22.99], [0.068, 9.707, 22.993], [0.728, 2.503, 16.234], [6.8, 7.032, 20.596], [0.069, 3.084, 24.459], [7.067, 0.645, 24.52], [1.819, 3.047, 22.505], [10.06, 4.768, 20.753], [10.32, 1.845, 20.363], [3.569, 5.894, 24.517], [5.265, 0.213, 19.618], [8.818, 8.296, 22.508], [5.32, 0.321, 22.701], [9.198, 2.938, 16.312], [3.191, 1.932, 20.426], [5.317, 5.571, 22.702], [6.239, 8.589, 18.284], [7.068, 9.707, 22.995], [4.162, 7.152, 20.22], [1.82, 7.041, 24.088], [5.192, 1.95, 20.485], [5.381, 3.14, 18.969], [8.833, 0.198, 20.309], [8.817, 0.32, 22.706], [8.775, 10.284, 18.475], [5.319, 1.792, 24.088], [3.338, 4.872, 17.323], [8.818, 1.792, 24.09], [5.318, 7.042, 24.091], [7.067, 5.895, 24.515], [6.874, 3.363, 16.26], [3.108, 6.697, 16.694], [7.451, 1.738, 20.394], [0.069, 0.644, 24.515], [1.82, 1.794, 24.088], [0.141, 9.805, 20.902], [7.253, 9.599, 20.957], [2.252, 7.872, 20.311], [7.067, 4.458, 22.99], [1.591, 0.337, 18.536], [0.069, 4.458, 22.989], [5.018, 7.083, 16.282], [3.833, 4.571, 20.888], [7.206, 4.494, 20.853], [8.942, 6.583, 20.5], [1.821, 5.572, 22.698], [5.493, 5.481, 20.177], [3.564, 8.335, 24.46], [8.818, 3.046, 22.506], [5.136, 3.794, 17.077], [1.826, 4.123, 19.443], [8.296, 7.396, 15.887], [3.661, 6.307, 12.314], [1.402, 6.295, 15.692], [4.149, 2.11, 16.639], [9.473, 4.41, 15.036], [2.255, 1.183, 16.774], [1.518, 3.986, 14.227], [8.461, 1.295, 15.498], [9.05, 3.355, 18.266], [8.943, 10.192, 13.552], [9.923, 6.5, 14.789], [6.584, 0.562, 17.305], [10.382, 8.592, 17.545], [6.879, 2.782, 13.657], [6.474, 0.247, 12.77], [8.247, 6.316, 11.557]]}, "structure_after_r2SCAN": {"cell_angstrom": [10.5, 10.5, 30.0], "elements": "Si O O O O O O O O O Si Si O Si O O O O O Si O O Si Si Si O O Si O O O O O Si Si Si Si O O O Si O Si O O Si O Si O O O O O O O Si Si O O Si O Si Si O O Si O O O O O Si Hf Hf O Hf Hf O O O Hf O Hf O O O O O O O O O O O Hf Hf O O O O O O O O O O O Hf O O O Hf O Hf Hf O Hf O O Hf O Hf Hf O O Hf O O Hf O O Hf Hf O Hf O O O Hf O Hf O O Hf Ba O O O O O Lu Ba O O Ba Lu Ba Ba Ba O O", "tags": "01001000000011111010000110011010001111010101011010101011001001100001111011121212221222222221112211222112122112121211121212221112211121211112122111111111111111111", "positions_angstrom": [[1.001, 0.464, 6.478], [0.753, 9.891, 10.554], [0.733, 9.462, 5.852], [10.414, 1.648, 6.137], [2.937, 8.258, 14.029], [9.079, 9.995, 8.816], [3.467, 5.588, 7.691], [7.79, 6.24, 5.49], [2.524, 7.428, 5.865], [0.857, 7.606, 7.803], [3.625, 1.691, 6.942], [9.263, 5.832, 6.073], [1.586, 10.433, 13.084], [5.961, 9.679, 11.666], [9.518, 1.913, 12.549], [9.938, 4.085, 11.034], [-0.005, 6.405, 10.009], [1.061, 4.887, 8.04], [2.081, 10.137, 15.675], [0.24, 6.236, 8.433], [2.949, 3.075, 7.429], [9.174, 3.035, 8.17], [0.988, 7.881, 6.201], [9.847, 5.695, 11.333], [4.56, 4.966, 12.686], [4.939, 6.402, 5.542], [7.831, 2.153, 6.112], [2.006, 10.28, 11.522], [2.847, 8.868, 11.543], [4.55, 7.909, 7.622], [4.832, 2.175, 10.126], [6.599, 3.22, 8.17], [0.977, 0.293, 8.084], [2.572, 4.368, 8.303], [9.554, 2.501, 11.105], [10.495, 0.191, 9.352], [3.711, 7.959, 12.59], [7.298, 9.222, 10.742], [10.41, 6.859, 5.48], [5.952, 5.054, 11.803], [3.802, 6.824, 6.657], [8.005, 2.46, 10.471], [9.294, 2.764, 6.546], [7.636, 4.872, 9.682], [5.089, 1.95, 6.274], [6.933, 5.847, 10.745], [2.751, 3.829, 9.826], [7.906, 3.385, 9.147], [2.592, 1.308, 11.126], [3.947, 0.714, 8.175], [5.256, 8.437, 12.484], [9.305, 6.053, 7.697], [10.384, 1.661, 10.0], [6.349, 5.993, 7.652], [4.777, 4.582, 14.217], [3.44, 2.695, 10.788], [7.565, 9.588, 9.146], [6.233, 4.165, 5.715], [0.276, 8.598, 14.458], [6.339, 5.727, 6.045], [6.504, 0.295, 8.92], [5.022, 0.714, 9.398], [1.688, 9.364, 14.34], [2.498, 0.951, 6.03], [7.126, 8.416, 8.127], [6.422, 2.822, 6.583], [9.533, 4.225, 5.821], [0.168, 6.055, 12.635], [5.972, 6.921, 9.948], [3.741, 3.613, 12.11], [4.817, 10.123, 10.57], [5.906, 7.376, 8.357], [1.386, 0.954, 20.121], [8.589, 3.458, 19.73], [8.427, 6.992, 18.228], [8.671, 7.11, 23.605], [5.307, 9.03, 19.734], [1.667, 8.365, 22.02], [2.24, 7.671, 17.692], [1.67, 0.39, 22.215], [3.42, 9.777, 22.504], [5.17, 8.365, 22.022], [6.724, 7.251, 16.836], [-0.077, 5.961, 24.028], [3.42, 3.154, 23.975], [8.67, 5.638, 22.218], [-0.08, 8.4, 23.977], [5.168, 3.114, 22.019], [6.916, 3.153, 23.974], [6.919, 8.403, 23.98], [3.421, 0.714, 24.029], [3.232, 9.803, 20.463], [5.878, 5.64, 17.763], [0.216, 7.44, 19.701], [3.42, 4.525, 22.504], [-0.08, 9.775, 22.506], [0.788, 2.448, 16.51], [6.619, 7.239, 20.136], [-0.079, 3.152, 23.973], [6.919, 0.713, 24.033], [1.67, 3.115, 22.019], [9.924, 4.939, 20.303], [10.16, 1.987, 19.851], [3.421, 5.963, 24.031], [5.04, 0.512, 19.152], [8.669, 8.365, 22.022], [5.172, 0.389, 22.214], [9.236, 2.886, 16.075], [2.776, 2.152, 19.17], [5.169, 5.639, 22.215], [5.95, 8.776, 17.869], [6.92, 9.776, 22.508], [3.854, 7.298, 19.737], [1.672, 7.11, 23.602], [4.822, 2.371, 19.818], [5.354, 3.153, 18.206], [8.611, 0.394, 19.854], [8.669, 0.389, 22.219], [8.6, 10.456, 18.024], [5.171, 1.86, 23.602], [3.346, 5.071, 16.781], [8.67, 1.861, 23.604], [5.17, 7.11, 23.604], [6.918, 5.964, 24.028], [6.951, 3.368, 15.863], [3.1, 6.9, 16.119], [7.285, 1.926, 19.848], [-0.079, 0.713, 24.029], [1.671, 1.862, 23.602], [-0.084, 9.969, 20.483], [7.061, 9.762, 20.459], [2.03, 8.331, 19.599], [6.919, 4.526, 22.504], [1.621, -0.248, 18.547], [-0.079, 4.526, 22.503], [5.04, 7.212, 15.721], [3.864, 4.398, 20.321], [7.006, 4.648, 20.371], [8.816, 6.785, 20.095], [1.673, 5.64, 22.212], [5.344, 5.77, 19.696], [3.416, 8.404, 23.974], [8.669, 3.114, 22.02], [5.097, 3.978, 16.381], [1.621, 4.63, 18.799], [8.197, 7.44, 15.472], [3.687, 6.328, 12.411], [1.371, 6.191, 15.368], [4.014, 2.334, 16.0], [9.66, 4.282, 14.784], [2.421, 1.234, 17.07], [1.864, 3.817, 14.514], [8.515, 1.249, 15.217], [8.969, 3.66, 17.862], [8.915, 10.026, 13.345], [9.944, 6.428, 14.569], [6.408, 0.797, 16.898], [10.176, 8.748, 17.104], [7.06, 2.795, 13.337], [6.451, 0.312, 12.658], [8.282, 6.287, 11.573]]}, "run_times": ["melt and quench of 2 cells with the learned potential PET-MAD, 64 runs (161 atoms): 1,954 to 5,116 s each on 4 vCPUs (AMD EPYC, Intel Xeon).", "r²SCAN relaxation, 128 runs (161 atoms): 110 to 1,022 s each on 16 vCPUs (AMD EPYC, Intel Xeon).", "HSE06 single point, 4 runs (161 atoms): 421 to 685 s each on 16 vCPUs (AMD EPYC, Intel Xeon)."]}